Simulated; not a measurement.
{"formula": "Hf3ZrS8", "space_group": "R-3m", "property": "point defect", "of": {"defect": "interstitial H"}, "method": {"name": "HSE06 supercell at one k-point, with the atoms held where r²SCAN+rVV10 left them after a search in PBEsol, and corrected for its size", "program": "VASP 6.6.1, with our DFT code for the band gap and the permittivities, and pydefect 0.10.1 for the correction", "known_error": "Hydrogen's levels were 0.09 eV from measured ones on average in eight semiconductors."}, "notes": ["Charges from +1 to −1 were calculated, in a supercell of 48 atoms whose images lie 10.3 Å apart. There, at one mean-value k-point, away from Γ, VASP relaxed twelve defect structures with PBEsol, and then, with r²SCAN+rVV10, the best at each charge that the defect held. A relaxation stops, often at its first step in the second functional, once it is predicted to gain under 4 meV more in the first or 8 meV in the second, and that gain is counted. One that runs out of steps may have up to 50 meV left. The size correction (after Kumagai and Oba) uses a static permittivity of 5 to 38 by axis.", "VASP then ran HSE06 on three of the defect's structures and on the perfect cell, with the atoms held. Those are the states that were stable in r²SCAN or might become so, and the hybrid hasn't tested any other charge. The valence-band top is the perfect cell's highest level, moved by r²SCAN's step from its k-point to the true top, and the gap of 1.7 eV is HSE06's by our DFT code. These values leave out spin–orbit coupling, which hardly changes the ground state's gap.", "Only its likeliest places were calculated, so a lower one may have been missed. Only the nearest neighbours are listed, so longer bonds may be left out.", "A shallow level's depth isn't the hybrid's own, since the model takes its mass and permittivity from the study in r²SCAN.", "The remaining notes are on the crystal's structure and ground state.", "The gap in r²SCAN+rVV10 is typically 20 to 30% too narrow, by our tests."], "structure": {"cell": {"a": 7.289, "c": 18.011}, "sites": [["Hf", "9d", 0.5, 0, 0.5], ["Zr", "3b", 0, 0, 0.5], ["S", "6c", 0, 0, 0.2463], ["S", "18h", 0.1653, 0.8347, 0.0868]], "relaxed_in": "r²SCAN+rVV10", "starting_structure": "a calculated one from the Alexandria database"}, "values": {"host_band_gap_eV": 1.7, "stable_charges": [1, 0], "transition_levels": [{"charges": "+1/0", "above_valence_band_eV": 1.68, "below_conduction_band_eV": 0.02, "kind": "shallow donor"}]}, "ground_state": {"method": "r²SCAN+rVV10", "program": "our DFT code", "energy_above_hull_meV_per_atom": 8, "magnetic_order": "none"}, "notes_on_the_results": {"notes": ["As the Fermi level rises through the gap, the defect's charge goes from +1 to 0. (+1/0) is shallow: no deeper state of its electron was found, and a hydrogen-like model with a calculated band mass of 0.6 free-electron masses binds it by roughly 0.022 eV. No negative state was found to be stable in the gap (though the crossing (+1/−1) lies only 0.04 eV inside the conduction band).", "Counting from the valence-band top, the study from r²SCAN+rVV10's energies, in the same gap, has (+1/0) shallow, about 0.022 eV from the conduction-band bottom by a hydrogen-like model; (0/−1) at 1.68 eV.", "At a charge of +1, it has 1 S at 1.36 Å."]}, "run_times": {"this_property": ["Our DFT code, r²SCAN single point, 2 runs (12 atoms): 9 s (50 k-points) and 12 s (5×5×5 k-mesh) on 4 vCPUs (AMD EPYC).", "Our DFT code, r²SCAN single point with band energies, 2 runs (12 atoms, 50 k-points): 11 s (bands at 11 k-points) and 16 s (bands at 33 k-points) on 4 vCPUs (AMD EPYC).", "Our DFT code, HSE06 single point with band energies (12 atoms, 4×4×4 k-mesh, bands at 1 k-point): 67 s on 16 vCPUs (AMD EPYC).", "Our DFT code, r²SCAN single point with band energies (12 atoms, 4×4×4 k-mesh, bands at 4 k-points): 7 s on 4 vCPUs (AMD EPYC).", "Our DFT code, r²SCAN DFPT Γ-point phonons, permittivity and Born charges with their ground state (12 atoms, 108 k-points, 6×6×6 k-mesh for the density and further k-points of its own for the field's response): 78 s on 16 vCPUs (AMD EPYC).", "pydefect, finite-size charge corrections, 14 runs: 2 to 3 s each on 4 vCPUs (AMD EPYC), summing to 32 s.", "Its runs, timed or not, include those on the perfect crystal, and the semilocal search for the defect's structures."]}}